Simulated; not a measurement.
{"formula": "LiVO3", "space_group": "C2/c", "property": "relaxed structure and formation energy", "method": {"name": "r²SCAN", "program": "dft", "known_error": "On oxides and halides in our tests, it missed measured formation enthalpies by 0.07 eV per atom and volumes by 1% on average. Its competing phases and elements may have used one too. Put on one zero, their energies agreed within 0.13 meV per atom in nine of ten, but about one magnetic run in fifty ended in another state."}, "notes": ["The hull is built from a list of measured and predicted phases of these elements, in the same method. Most of those were relaxed by a learned potential and then loosely by DFT, which in a few left the potential's cell as it was.", "In our tests the cohesive energies of 22 transition metals missed by 0.4 eV per atom on average, and a compound carries its elements' errors in proportion.", "A label such as Li1 counts that element's sites, in the structure's order.", "The formation energy is relative to bcc Li, bcc V and O₂ molecules.", "The relaxed crystal is itself among the listed phases, one from the Materials Project.", "In a chromate or an alkali metal's vanadate, the gap in r²SCAN can be too wide, as four were by 15 to 23% in our tests."], "caution": "Some of these results are doubtful; see the notes after them.", "values": {"formation_energy_eV_per_atom": -2.527, "energy_above_hull_meV_per_atom": 0, "cohesive_energy_eV_per_atom": 5.48, "band_gap_eV": 3.42, "gap_is_direct": false, "least_direct_gap_eV": 3.54, "density_g_per_cm3": 3.03, "volume_Å3_per_atom": 11.62, "magnetic_order": "none", "dimensions_of_bonding": 3, "is_polar": false, "nearest_neighbours_Å": {"V–O": 1.63, "Li–O": 1.98}, "neighbours": {"Li1": "6 O (2 at 2.00, 2 at 2.13 and 2 at 2.28 Å) [LiO₆ octahedron, uneven bonds, angles 83 to 104°]", "Li2": "6 O (2 at 1.98, 2 at 2.18 and 2 at 2.65 Å)", "V": "4 O at 1.63 to 1.81 Å [VO₄ tetrahedron, uneven bonds, angles 103 to 115°]", "O1": "1 V at 1.66 Å and 3 Li (1 at 1.98, 1 at 2.13 and 1 at 2.28 Å)", "O2": "2 V at 1.79 and 1.81 Å (134° apart) and 1 Li at 2.18 Å", "O3": "1 V at 1.63 Å and 2 Li at 2.00 and 2.65 Å"}, "shortest_distances_of_other_pairs_Å": {"Li–Li": 2.99, "Li–V": 3.08, "V–V": 3.32}, "lowest_mixture_of_other_formulas": [{"formula": "LiV3O8", "space_group": "P2_1/m", "share_of_atoms": 0.6, "formation_energy_eV_per_atom": -2.503, "structure_is_from": "the Materials Project"}, {"formula": "Li3VO4", "space_group": "Pmn2_1", "share_of_atoms": 0.4, "formation_energy_eV_per_atom": -2.554, "structure_is_from": "the Materials Project"}], "energy_above_that_mixture_meV_per_atom": -4}, "measured": ["Measured: band gap 3.1 eV (powder, 295 K, diffuse reflectance).", "Measured: density 3.0005 g/cm³ (monoclinic)."], "structure": {"cell": {"a": 10.228, "b": 8.348, "c": 5.838, "beta": 111.24}, "sites": [["Li", "4e", 0, 0.0794, 0.25], ["Li", "4e", 0, 0.7214, 0.25], ["V", "8f", 0.2149, 0.4047, 0.2357], ["O", "8f", 0.1119, 0.1116, 0.6635], ["O", "8f", 0.1475, 0.4707, 0.9224], ["O", "8f", 0.1478, 0.2266, 0.221]], "relaxed_in": "r²SCAN", "before_relaxation": {"source": "a calculated one from the Materials Project", "space_group": "C2/c", "cell": {"a": 10.263, "b": 8.327, "c": 5.835, "beta": 111.59}, "sites": [["Li", "4e", 0, 0.0804, 0.25], ["Li", "4e", 0, 0.7231, 0.25], ["V", "8f", 0.2155, 0.4048, 0.2359], ["O", "8f", 0.1103, 0.1116, 0.6623], ["O", "8f", 0.1472, 0.4684, 0.9196], ["O", "8f", 0.1479, 0.2248, 0.223]]}}, "notes_on_the_results": {"notes": ["A learned potential took the relaxation's first steps, and DFT finished it. Its relaxation looked for no distortion of lower symmetry, except any that an order of spins or orbitals brings. A separate calculation of its harmonic phonons, in the same method, gave an imaginary mode. That may mean that the crystal would distort at 0 K. These values are for the structure as given.", "Through its 6 O, Li1 shares edges with 5 Li, and corners with 6 V. Through its 6 O, Li2 shares edges with 3 Li and 2 V, and corners with 4 V. Through its 4 O, V shares an edge with 1 Li, and corners with 5 Li and 2 V (V–O–V 134°).", "Another structure of this formula, one from our own calculations in space group R-3, lies 3 meV per atom above the crystal, which counts as a tie, and its volume is about 17% smaller.", "No moments survive from a start with parallel spins.", "The band gap is indirect, from Γ to a point near k = (1.06, 0, −0.23). The least direct gap lies at a point near k = (0.2, 0.02, −0.35). Here k is in the reciprocal axes of the conventional cell."]}, "run_times": {"relaxation_and_ground_state": ["r²SCAN single point, 2 runs (20 atoms): 12 s (36 k-points, spin-polarised) and 38 s (175 k-points) on 4 vCPUs (Intel Xeon).", "r²SCAN relaxation (20 atoms, 36 k-points, 8 steps): 12 s on 4 vCPUs (Intel Xeon 6975P-C).", "r²SCAN single point with band energies, 4 runs (20 atoms, 36 k-points): from 7 s (bands at 15 k-points) to 16 s (bands at 107 k-points) on 4 vCPUs, summing to 45 s.", "Together these used 7.1 vCPU-minutes."]}}